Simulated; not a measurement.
{"formula": "Cu2HgSnTeS3", "space_group": "Cm", "property": "surface energy and work function", "of": {"face": "(0 0 1)", "terminations": ["half a plane of Cu, with 2 S at 1.11 Å beneath it as cut", "half a plane of Cu, with Te at 1.28 Å beneath it as cut"]}, "method": {"name": "r²SCAN on a slab", "program": "dft", "known_error": "In our r²SCAN tests, work functions were 0.2 eV too low on average and up to 0.7 (37 faces of 16 crystals), and five elements' mean surface energies within 21% of measurement; compounds' are untested."}, "notes": ["The surface stress is rough: in our test on one face of a metal, it went from 0.8 to 1.9 N/m with the mesh and the thickness.", "The cut leaves half of one plane on each side, and a face that ends in a whole plane can have very different values.", "The cut breaks 9.1 Cu–S (2.29 to 2.33 Å) and 3.0 Cu–Te (2.59 Å) bonds per nm², for the two new faces together.", "The slab's two sides differ, so its energy and stress are their means, and any pair of numbers is in the order of the terminations.", "The slab is bare and stoichiometric. A learned potential (PET-OMat) chose its cut and starting positions, from which r²SCAN relaxed it, with its middle held. A reconstruction may have been missed, and no other thickness was tried.", "The values leave out spin–orbit coupling.", "The remaining notes are on the crystal's structure and ground state.", "r²SCAN puts Cu's and Ag's filled d levels too high, so such a compound's gap is typically 0.6 to 1.1 eV too narrow, and can close."], "caution": "Some of these results are doubtful; see the notes after them.", "structure": {"cell": {"a": 8.133, "b": 8.127, "c": 6.918, "beta": 125.11}, "sites": [["Cu", "4b", 0, 0.2234, 0], ["Hg", "2a", 0.4889, 0, 0.4655], ["Sn", "2a", 0.9668, 0, 0.4674], ["Te", "2a", 0.3774, 0, 0.7744], ["S", "2a", 0.8794, 0, 0.7538], ["S", "4b", 0.3453, 0.2612, 0.1969]], "relaxed_in": "r²SCAN", "starting_structure": "a calculated one from the Open Quantum Materials Database", "slab": {"atoms": 24, "thickness_A": 17.0, "surface_cell": {"a": 5.75, "b": 5.75, "gamma": 90.0}}}, "values": {"mean_surface_energy_J_per_m2": 0.29, "work_function_eV": null, "mean_tensile_surface_stress_averaged_over_directions_N_per_m": -0.1, "outer_atoms_move_out_from_slab_middle_A": [{"Cu": -1.05}, {"Cu": -1.23}]}, "ground_state": {"method": "r²SCAN", "program": "dft", "energy_above_hull_meV_per_atom": 70, "magnetic_order": "none"}, "notes_on_the_results": {"notes": ["The crystal has next to no gap, but the slab has one of 0.28 eV, and its Fermi level is taken at the middle of that. So its levels are unreliable, and aren't given as values.", "Relaxing moves Cu atoms by up to 1.2 Å, so the values are of a face that has rearranged, and may no longer end as it was cut.", "The atoms of so soft a crystal can stay where the learned potential left them, with forces under the limit, so the outer atoms' moves are unsure."]}, "run_times": {"this_property": ["The learned potential PET-OMat, first guess at the structure, which DFT may not use (8 atoms): 8 s on 4 vCPUs (Intel Xeon).", "The learned potential PET-OMat, screening and relaxations of candidate slabs, 3 runs (at most 112 atoms): from 62 s (1 face) to 2.8 min (13 faces) on 16 vCPUs, summing to 4.9 min.", "r²SCAN relaxation in a fixed cell (24 atoms, 49 k-points, cell with vacuum, 6 steps): 7 s on one H100 GPU.", "r²SCAN relaxation in a fixed cell, 5 runs (cell with vacuum): from 47 s (24 atoms, 36 k-points, 6 steps) to 3.9 min (48 atoms, 21 k-points, 9 steps) on 16 vCPUs (AMD EPYC), summing to 9.9 min.", "r²SCAN single point, 10 runs: from 29 s (8 atoms, 1,200 k-points) to 2.9 min (48 atoms, 48 k-points, cell with vacuum) on 16 vCPUs (AMD EPYC), summing to 14 min.", "r²SCAN single point (8 atoms, 1,024 k-points): 4 s on one H100 GPU.", "r²SCAN single point with band energies, 2 runs (cell with vacuum): 87 s (24 atoms, 100 k-points, bands at 38 k-points) and 3.4 min (48 atoms, 48 k-points, bands at 17 k-points) on 16 vCPUs (AMD EPYC).", "Together these used 9.1 vCPU-hours and 10 s of an H100.", "These runs were for 6 cuts of its faces together."]}}